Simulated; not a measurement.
{"formula": "Na6TeO6", "space_group": "R-3", "property": "refractive index and optical absorption", "method": {"name": "r²SCAN by independent particles, moved to HSE06's gap, without excitons, local fields, phonons or spin–orbit coupling", "program": "dft", "known_error": "In our tests on 54 crystals with direct gaps over 1.2 eV, it missed the refractive index measured below the gap by 3% on average, while Abbe numbers were about a quarter too high, and absorption near the edge was often only half the measured."}, "notes": ["If p, d or f levels of Te form a band edge, spin–orbit coupling mixes them, which can brighten a weak or forbidden transition, though not one that parity forbids.", "The onsets share the error of HSE06's gap. In our tests on 150 semiconductors to which it gave 1 to 4 eV, HSE06 missed the measured gap by 0.3 eV on average, and was up to about 1 eV too narrow in ionic ones.", "The remaining notes are on the crystal's structure and ground state.", "The gap in r²SCAN is typically 20 to 30% too narrow, by our tests."], "structure": {"cell": {"a": 8.933, "c": 7.303}, "sites": [["Na", "18f", 0.047, 0.2621, 0.6677], ["Te", "3a", 0, 0, 0], ["O", "18f", 0.0446, 0.1969, 0.1569]], "relaxed_in": "r²SCAN", "starting_structure": "a calculated one, made by putting other elements into a structure from the Materials Project or the Crystallography Open Database and relaxing it with the learned potential PET-OMat"}, "values": {"refractive_index_at_long_wavelengths": 1.66, "electronic_permittivity": 2.74, "refractive_index_at_589_nm": 1.69, "refractive_index_at_589_nm_by_polarisation": {"across c": 1.67, "along c": 1.72}, "birefringence_at_long_wavelengths": 0.042, "birefringence_at_589_nm": 0.047, "abbe_number": 30, "onset_of_direct_absorption_at_1_per_μm_eV": 4.23, "onset_above_band_gap_eV": 0.54, "onset_of_direct_absorption_at_10_per_μm_eV": 4.76, "direct_absorption_at_589_nm_per_μm": 0, "efficiency_of_an_ideal_solar_cell_0.5_μm_thick_by_direct_absorption_percent": 0.0}, "ground_state": {"method": "r²SCAN", "program": "dft", "energy_above_hull_meV_per_atom": 0, "magnetic_order": "none"}, "notes_on_the_results": {"notes": ["Every transition is moved up by 1.08 eV, which makes the least direct gap 3.82 eV, as in HSE06. The band gap in HSE06 is 3.69 eV, and without phonons nothing is absorbed between the two.", "The transition across r²SCAN's least direct gap, at Γ, is forbidden or nearly so: its Kane energy 2|p|²/m is under 0.01 eV. The first transition at that point whose mean Kane energy is 1 eV or more lies 0.41 eV higher.", "Direct absorption that is under 1 per μm, but can still matter in a thick piece, begins at the least direct gap of 3.82 eV.", "The polarisations' onsets lie close together: their spread, from where one reaches 1 per μm to where all do, is 0.07 eV.", "Up to 11 eV, the mean ε₂, smoothed by 0.1 eV, has peaks of 1.5 at 6.4 eV and 4.0 at 10.4 eV."]}, "run_times": {"this_property": ["HSE06 single point with band energies (13 atoms, 4×4×4 k-mesh, bands at 1 k-point): 10 s on 16 vCPUs (AMD EPYC).", "r²SCAN single point with independent-particle optics (13 atoms, 100 k-points, 91 bands, k·p interpolation between the k-points): 37 s on 4 vCPUs (AMD EPYC).", "r²SCAN single point with independent-particle optics (13 atoms, 100 k-points, 1 k-point for the optics, 21 empty bands): 9 s on 4 vCPUs (AMD EPYC).", "Together these used 5.7 vCPU-minutes."]}}